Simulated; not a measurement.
{"formula": "K2AgUCl8", "space_group": "P2/m", "property": "relaxed structure and formation energy", "method": {"name": "r²SCAN+U (U = 1 eV on uranium)", "program": "dft", "known_error": "On oxides and halides of Ce and uranium in our tests, it missed measured formation enthalpies by 0.04 eV per atom on average."}, "notes": ["A learned potential took the relaxation's first steps, and DFT finished it. No distortion of lower symmetry was looked for, except any that an order of spins or orbitals brings, so the crystal may be unstable against one.", "The values with spin–orbit coupling rest on a further run, with no atom moved and the spins started along c. All the others leave it out.", "The hull is built from a list of measured and predicted phases of these elements, in the same method. Most of those were relaxed by a learned potential and then loosely by DFT, which in a few left the potential's cell as it was.", "The energies of the metals with a U, and of O₂, F₂ and Cl₂, each have a shift that is fitted to measured formation enthalpies.", "A label such as Cl1 counts that element's sites, in the structure's order.", "The formation energy is relative to bcc K, fcc Ag, uranium's fitted energy and Cl₂'s fitted energy.", "Our list of phases has no other structure of this formula, so none was compared.", "The moments on uranium are the spins alone, without the orbital moment, which opposes the spin and is usually as large or larger. The real moments on uranium, and their order, may be quite different, or they may vanish.", "Uranium has no stable isotope, so this crystal is radioactive.", "The formation energy isn't corrected for spin–orbit coupling.", "In our tests on UO₂, CeO₂ and CeF₃, the gap in r²SCAN+U was about 1 to 3 eV too narrow (against the measured gaps in Chen and Kaltsoyannis, J. Phys. Chem. C 126, 11426, 2022; Lukens et al., Chemical Science, 2023; and Itoh et al., Journal of Luminescence, 2009).", "With spin–orbit coupling a gap in r²SCAN+U is usually too narrow, so it needn't be nearer the real one than the gap without.", "r²SCAN+U can choose the wrong magnetic order, or give one to a crystal that really has none."], "caution": "Some of these results are doubtful; see the notes after them.", "values": {"formation_energy_eV_per_atom": -1.766, "energy_above_hull_meV_per_atom": 46, "band_gap_eV": 0.86, "gap_is_direct": false, "least_direct_gap_eV": 0.88, "density_g_per_cm3": 2.88, "volume_Å3_per_atom": 33.99, "magnetic_order": "ferromagnetic", "kind_of_order_is_decided_in_this_method": false, "net_moment_μB_per_formula_unit": 1.0, "band_gap_with_spin_orbit_eV": 0.7, "dimensions_of_bonding": 3, "is_polar": false, "nearest_neighbours_Å": {"Ag–Cl": 2.36, "U–Cl": 2.53, "K–Cl": 3.01}, "neighbours": {"K": "6 Cl (2 at 3.01, 2 at 3.22 and 2 at 3.26 Å) [KCl₆ octahedron, angles 73 to 102°]", "Ag": "2 Cl at 2.36 Å (180° apart) [4 more Cl at 3.47 Å]", "U": "6 Cl (4 at 2.53 and 2 at 2.56 Å) [UCl₆ octahedron]", "Cl1": "1 Ag at 2.36 Å and 2 K at 3.01 Å", "Cl2": "1 U at 2.56 Å and 2 K at 3.22 Å", "Cl3": "1 U at 2.53 Å and 1 K at 3.26 Å"}, "lowest_mixture_of_other_formulas": [{"formula": "K2UCl6", "space_group": "P2_1/c", "share_of_atoms": 0.375, "formation_energy_eV_per_atom": -2.212, "structure_is_from": "Alexandria"}, {"formula": "KUCl6", "space_group": "C2/c", "share_of_atoms": 0.333, "formation_energy_eV_per_atom": -2.003, "structure_is_by_analogy": true}, {"formula": "KAgCl3", "space_group": "Pnma", "share_of_atoms": 0.156, "formation_energy_eV_per_atom": -1.261, "structure_is_from": "Alexandria"}, {"formula": "KAg5Cl7", "space_group": "Cmcm", "share_of_atoms": 0.135, "formation_energy_eV_per_atom": -0.872, "structure_is_from": "Alexandria"}], "energy_above_that_mixture_meV_per_atom": 46}, "structure": {"cell": {"a": 6.415, "b": 9.634, "c": 6.638, "beta": 96.1}, "sites": [["K", "2i", 0, 0.2303, 0], ["Ag", "1g", 0.5, 0, 0.5], ["U", "1h", 0.5, 0.5, 0.5], ["Cl", "2m", 0.2539, 0, 0.2099], ["Cl", "2n", 0.262, 0.5, 0.1649], ["Cl", "4o", 0.2781, 0.3112, 0.6331]], "relaxed_in": "r²SCAN+U (U = 1 eV on uranium)", "before_relaxation": {"source": "a calculated one from the Alexandria database", "space_group": "P2/m", "cell": {"a": 6.547, "b": 10.07, "c": 6.71, "beta": 97.58}, "sites": [["K", "2i", 0, 0.2256, 0], ["Ag", "1g", 0.5, 0, 0.5], ["U", "1h", 0.5, 0.5, 0.5], ["Cl", "2m", 0.2444, 0, 0.2144], ["Cl", "2n", 0.2504, 0.5, 0.1734], ["Cl", "4o", 0.2898, 0.3208, 0.6393]]}}, "notes_on_the_results": {"notes": ["Another state ties with parallel spins, which are shown by convention.", "The lowest orders that were compared lie within 1 meV per magnetic atom of each other, so in this method the crystal would order only below about 10 K, if at all, unless other pairs of spins couple more strongly.", "The magnetic order is undecided, since the lowest states are too close to rank with confidence.", "Occupations of the f shells' natural orbitals, out of 1 for each spin, with U = 1 eV on uranium: U, majority 1.00, 0.27, 0.25, 0.23, 0.08 × 2, 0.07 and minority 0.16 × 2, 0.15, 0.08, 0.07 × 2, 0.00. These 5f orbitals are found without spin–orbit coupling, which would mix them, so the real states are combinations of them.", "The electrons with a U may settle in several states, and this is the lowest that a search found in this cell.", "The band gap runs from the top of the valence bands at the zone-boundary point k = (0.5, 0.5, 0) in the minority spin to the bottom of the conduction bands at the zone-boundary point k = (0, 0, 0.5) in the other. The least direct gap within one spin lies at the zone-boundary point k = (0.5, 0.5, 0). Here k is in the reciprocal axes of the conventional cell."]}, "run_times": {"relaxation_and_ground_state": ["The learned potential PET-OMat, first guess at the structure, which DFT may not use (12 atoms): 9 s on 4 vCPUs (Intel Xeon).", "r²SCAN+U single point, 5 runs (12 atoms): from 17 s (12 k-points, spin-polarised, light settings) to 42 s (24 k-points, spin-polarised) on 4 vCPUs (Intel Xeon), summing to 2.3 min.", "r²SCAN+U single point, 18 runs (spin-polarised): from 13 s (12 atoms, 72 k-points, light settings) to 68 s (24 atoms, 48 k-points) on 16 vCPUs (Intel Xeon), summing to 10 min.", "r²SCAN+U search for the lowest filling of the orbitals, 2 runs (12 atoms, 8 k-points, spin-polarised, light settings): 18 to 98 s each on 4 vCPUs (Intel Xeon).", "r²SCAN+U relaxation, 2 runs (12 atoms, spin-polarised): 46 s (63 k-points, 2 steps) and 2.3 min (24 k-points, 14 steps) on 16 vCPUs (Intel Xeon).", "r²SCAN+U single point with band energies, 3 runs (12 atoms, spin-polarised): from 26 s (36 k-points, bands at 14 k-points) to 85 s (96 k-points, bands at 115 k-points) on 16 vCPUs (Intel Xeon), summing to 2.8 min.", "r²SCAN+U+SOC single point with band energies, 2 runs (12 atoms, 36 k-points): 2.0 min (bands at 14 k-points) and 9.3 min (with a search for the band edges over many further k-points) on 16 vCPUs (Intel Xeon).", "Together these used 7.6 vCPU-hours."]}}